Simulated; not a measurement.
{"formula": "Ba5Al2Ge7", "space_group": "C2/m", "property": "plasma frequency and Fermi velocity", "method": {"name": "r²SCAN", "program": "The DFT code and BoltzTraP2 26.3.1", "known_error": "In our tests on 28 metals, its plasma frequencies missed the measured ones by 13% in the median and were mostly too high, most of all in the magnets Fe and FeSn, at 1.7 and 2.6 times the measured."}, "notes": ["BoltzTraP2 interpolated the bands from 580 irreducible k-points. The sums over the Fermi surface are at 300 K, without spin–orbit coupling. The plasma frequency is Drude's, unscreened. All electrons are taken to have one mean free path λ, which isn't calculated. Correlations that make electrons heavier are left out."], "structure": {"cell": {"a": 8.699, "b": 10.393, "c": 18.571, "beta": 103.52}, "sites": [["Ba", "4g", 0, 0.2095, 0], ["Ba", "4h", 0, 0.2513, 0.5], ["Ba", "4i", 0.2613, 0, 0.8562], ["Ba", "8j", 0.153, 0.2224, 0.2891], ["Al", "4i", 0.2755, 0, 0.5718], ["Al", "4i", 0.4228, 0, 0.2329], ["Ge", "4i", 0.0849, 0, 0.6523], ["Ge", "4i", 0.1404, 0, 0.144], ["Ge", "4i", 0.2048, 0, 0.4335], ["Ge", "4i", 0.319, 0, 0.0474], ["Ge", "4i", 0.4401, 0, 0.3676], ["Ge", "8j", 0.1482, 0.3142, 0.8578]], "relaxed_in": "r²SCAN", "starting_structure": "a calculated one from the Materials Project"}, "values": {"plasma_frequency_eV": 1.46, "rms_fermi_velocity_1e5_m_per_s": 2.71, "resistivity_times_mean_free_path_1e-16_ohm_m2": 67.8, "lowest_plasma_frequency_eV": 1.29, "highest_plasma_frequency_eV": 1.75, "resistivity_times_mean_free_path_along_best_axis_1e-16_ohm_m2": 52.7, "resistivity_times_mean_free_path_along_worst_axis_1e-16_ohm_m2": 86.7}, "ground_state": {"method": "r²SCAN", "program": "dft", "energy_above_hull_meV_per_atom": 3, "magnetic_order": "none"}, "notes_on_the_results": {"notes": ["The plasma frequency is 1.75 eV at 5° from a, 1.30 along b and 1.29 at 5° from the normal to the ab plane, with a root mean square of 1.46. On their own k-mesh, these sums have 0.33 states per eV and atom at the Fermi level.", "The resistivity times λ is 52.7 × 10⁻¹⁶ Ω m² along a, 72.8 along b and 86.7 normal to the ab plane, with a harmonic mean of 67.8."]}, "run_times": {"this_property": ["r²SCAN single point with band energies, 7 runs (28 atoms, 60 k-points): from 34 s (bands at 39 k-points) to 4.5 min (bands at 580 k-points) on 16 vCPUs (AMD EPYC), summing to 17 min.", "BoltzTraP2, band interpolation and Boltzmann transport, 4 runs (28 atoms, 7 bands): from 3 s (39 irreducible k-points) to 5 s (580 irreducible k-points) on 4 vCPUs (AMD EPYC), summing to 14 s.", "Together these used 4.6 vCPU-hours."]}}